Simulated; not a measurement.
{"formula": "LaAgAuAl2", "space_group": "I-4m2", "property": "orbital make-up of the electronic states", "method": {"name": "r²SCAN, with Löwdin's projections of the states", "program": "our DFT code", "known_error": "In our tests on 61 crystals, our DFT code and VASP agreed within 0.05 eV on a centre and 1 point on a share nine times in ten, but another choice of orbitals often changes a share by 10 to 60% of itself, and typically moves a centre by 0.1 eV, or by 0.3 for an early metal's d and 0.7 for a metal's p."}, "notes": ["Our DFT code projects the states on free atoms' orbitals, made orthogonal by Löwdin's method, and our own script averages over energy, so counts and shares are approximate.", "A shell's centre is the mean energy of the middle 80% of its filled states, over all its element's atoms, and its marks are the means around their 10% and 90% points. Its count includes its share of the bonds, so a formally empty shell has one too.", "Energies are from the Fermi level, and states are counted down to −12 eV, or −17 for La 5d and Al 3p. A shell may have gaps between its marks, so its centre is a mean and needn't be a level. Weight in a distant band can pull a mark far out, and the centre too.", "Densities of states are of both spins, and are converged to about 5%, except beside narrow peaks and in dips. Those at the Fermi level are averaged over about 0.1 eV, so beside a steep edge they take in its tail.", "The rest of the states lies in shells that aren't named, such as most elements' outer s, or in no orbital, as between the atoms. Most metals' empty p shells aren't projected on, so their neighbours' counts and shares take in part of that weight.", "The d shell of La is wide enough to take in part of the neighbours' states, so its weight in the filled states and at the Fermi level can be too high.", "The f shell of La is empty in the free atom, so its count is mixed in from other states, and its weight in the filled states and at the Fermi level depends much on the projection.", "These states are calculated without spin–orbit coupling, which would split Au 5d."], "structure": {"cell": {"a": 4.518, "c": 10.412}, "sites": [["La", "2a", 0, 0, 0], ["Ag", "2c", 0, 0.5, 0.25], ["Au", "2d", 0, 0.5, 0.75], ["Al", "4e", 0, 0, 0.3753]], "relaxed_in": "r²SCAN", "starting_structure": "a calculated one from the Alexandria database"}, "values": {"filled_shells": {"La 5d": {"electrons_per_atom": 2.2, "centre_eV": -1.96, "lower_mark_eV": -6.1, "upper_mark_eV": -0.2}, "La 4f": {"electrons_per_atom": 0.1, "centre_eV": -1.76, "lower_mark_eV": -5.5, "upper_mark_eV": -0.2}, "Ag 4d": {"electrons_per_atom": 9.7, "centre_eV": -5.36, "lower_mark_eV": -6.3, "upper_mark_eV": -4.4}, "Au 5d": {"electrons_per_atom": 9.6, "centre_eV": -5.09, "lower_mark_eV": -6.2, "upper_mark_eV": -3.9}, "Al 3p": {"electrons_per_atom": 2.4, "centre_eV": -2.51, "lower_mark_eV": -6.1, "upper_mark_eV": -0.3}}, "states_at_the_fermi_level_per_eV_per_atom": 0.53, "mean_states_per_eV_per_atom_in_ranges_from_the_fermi_level": {"−1.5 to 0 eV": 0.59, "−0.3 to 0 eV": 0.7, "0 to 0.3 eV": 0.45, "0 to 1.5 eV": 0.36}, "shares_at_the_fermi_level_percent": {"La 5d": 39, "Al 3p": 38, "Au 5d": 4, "La 4f": 3, "Ag 4d": 3, "the rest": 13}, "states_at_the_fermi_level_per_eV_per_atom_of_its_element": {"La 5d": 1.03, "La 4f": 0.081, "Ag 4d": 0.08, "Au 5d": 0.12, "Al 3p": 0.51}}, "ground_state": {"method": "r²SCAN", "program": "our DFT code", "energy_above_hull_meV_per_atom": 69, "magnetic_order": "none"}, "notes_on_the_results": {"notes": ["Within 1.5 eV of the Fermi level the density of states, per eV and atom and averaged over about 0.1 eV, is highest (0.78) at −0.65 eV. It stays above half of that from −1.53 to +0.28 eV, which reaches beyond those 1.5 eV. Within 1.5 eV of the Fermi level it is lowest (0.28) at +1.30 eV."]}, "run_times": {"this_property": ["Our DFT code, r²SCAN single point with density of states (5 atoms, 9×9×9 k-mesh, 16×16×16 k-mesh for the density of states): 54 s on 4 vCPUs (AMD EPYC)."]}}